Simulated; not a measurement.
{"formula": "Ca6Sb2AsP", "space_group": "P2_1/c", "property": "point defect", "of": {"defect": "As vacancy"}, "method": {"name": "r²SCAN+rVV10 supercell at one k-point, searched from several starting structures in PBEsol, corrected for its size, and set against HSE06's band edges", "program": "VASP 6.6.1, with our DFT code for the band edges and the permittivity, and pydefect 0.10.1 for the correction", "known_error": "Seven anion vacancies' levels were 0.6 eV from measured ones on average; formation energies were 0.5 eV off for Schottky and Frenkel pairs, nearly all in halides, and a like calculation of neutral oxygen vacancies was 0.8 eV off."}, "notes": ["Charges from +3 to −1 were calculated, in a supercell of 60 atoms whose images lie 10.8 Å apart. There, at one mean-value k-point, away from Γ, VASP relaxed eleven defect structures with PBEsol, and then, with r²SCAN+rVV10, the best at each charge that the defect held. A relaxation stops, often at its first step in the second functional, once it is predicted to gain under 4 meV more in the first or 8 meV in the second, and that gain is counted. One that runs out of steps may have up to 50 meV left. The size correction (after Kumagai and Oba) uses a static permittivity of 16 to 28 by axis.", "The remaining notes are on the crystal's structure and ground state.", "The gap in r²SCAN+rVV10 is typically 20 to 30% too narrow, by our tests."], "structure": {"cell": {"a": 7.446, "b": 7.862, "c": 12.933, "beta": 125.13}, "sites": [["Ca", "4e", 0.1357, 0.1926, 0.4413], ["Ca", "4e", 0.251, 0.6976, 0.4402], ["Ca", "4e", 0.3712, 0.0525, 0.2526], ["Sb", "4e", 0.2296, 0.0696, 0.7498], ["As", "2a", 0, 0, 0], ["P", "2d", 0.5, 0, 0.5]], "relaxed_in": "r²SCAN+rVV10", "starting_structure": "a calculated one from the Alexandria database"}, "values": {"host_band_gap_eV": 1.69, "stable_charges": [2, 1, 0], "transition_levels": [{"charges": "+2/+1", "above_valence_band_eV": 0.77, "below_conduction_band_eV": 0.93}, {"charges": "+1/0", "above_valence_band_eV": 1.46, "below_conduction_band_eV": 0.24}], "formation_energy_with_fermi_level_at_valence_band_top_eV": {"+3": -0.04, "+2": -0.1, "+1": 0.67, "0": 2.12, "-1": 4.11}, "formation_energy_with_fermi_level_in_mid_gap_eV": 1.51, "growth_for_these_energies": {"favours_the_defect": "most", "chemical_potentials_from_elements_at_0_K_eV": {"As": -1.74}, "in_equilibrium_with": ["the phases into which the crystal would decompose, in its place", "solid Ca₃As₂ from our own calculations", "solid Ca₁₆Sb₁₁ from Alexandria", "solid Ca₅Sb₂As (structure by analogy)"]}, "unpaired_electrons": {"+2": 1, "+1": 0, "0": 1}, "capture_of_a_carrier": {"charge_before": 2, "captures": "electron", "zero_phonon_line_eV": 0.93, "relaxation_energy_eV": 0.35, "mean_phonon_energy_meV": 22, "huang_rhys_factor": 15.7, "classical_barrier_to_nonradiative_capture_eV": 0.24, "emission_peak_if_radiative_eV": 0.58, "emission_width_at_300_K_eV": 0.33}}, "ground_state": {"method": "r²SCAN+rVV10", "program": "our DFT code", "energy_above_hull_meV_per_atom": 13, "magnetic_order": "none"}, "notes_on_the_results": {"notes": ["Aligned by the mean electrostatic potential, HSE06's valence-band top lies 0.17 eV below r²SCAN+rVV10's, and its conduction-band bottom 0.10 eV above r²SCAN+rVV10's, whose gap is 1.43 eV with the supercell's settings. These values leave out spin–orbit coupling, which narrows the ground state's gap by 0.07 eV. Unless it is said below, a deep level stays put while those edges move, so its depth changes by that edge's shift.", "No negative state was found to be stable in the gap (though the crossing (0/−1) lies only 0.29 eV inside the conduction band).", "At a charge of +2, with one unpaired electron, its 6 nearest Ca (at first 2.84 to 2.88 Å away) move about 0.05 Å outwards. At a charge of +1, its 6 nearest Ca (at first 2.84 to 2.88 Å away) move about 0.05 Å inwards. At a charge of 0, with one unpaired electron, its 6 nearest Ca (at first 2.84 to 2.88 Å away) move about 0.1 Å inwards.", "These energies put the crystal 13 meV per atom above its competing phases of other formulas, which is within the functional's error, so it is taken as level with them, which narrows the chemical potentials' range or fixes them.", "At a charge of +2 the defect can capture an electron from the conduction-band bottom, which frees 0.93 eV. The atoms then move, by 3.7 amu^½ Å in mass-weighted distance, and give 0.35 eV to phonons, so the emission peaks at 0.58 eV. Of that relaxation, 0.13 eV is the correction for the cell's size, mostly for the ions' polarisation beyond it. The motion and its forces are only those within the cell. By the forces that set off that motion, the phonons' mean energy is 22 meV, and so the Huang–Rhys factor is 16. That makes the band 0.21 eV wide at half its height in the cold, and 0.33 eV at 300 K. The two states' parabolas cross 0.24 eV up, which is the classical barrier to capture without light. Any error in HSE06's gap passes into these energies. Stiff modes rule the phonons' mean energy, so the Huang–Rhys factor is a lower bound. In our tests in GaN, this method's emission peaks were 0.15 to 0.9 eV too low.", "With the Fermi level less than 0.05 eV above the valence-band top its energy is below zero, so it would form until it had pushed the Fermi level back."]}, "run_times": {"this_property": ["Our DFT code, r²SCAN single point (20 atoms, 18 k-points): 20 s on 4 vCPUs (AMD EPYC).", "Our DFT code, r²SCAN single point (20 atoms, 72 k-points): 15 s on 16 vCPUs (AMD EPYC).", "Our DFT code, r²SCAN single point with band energies (20 atoms, 18 k-points, bands at 53 k-points): 15 s on 16 vCPUs (AMD EPYC).", "Our DFT code, r²SCAN single point with band energies (20 atoms, 18 k-points, bands at 5 k-points): 20 s on 4 vCPUs (AMD EPYC).", "Our DFT code, HSE06 single point (20 atoms, 24 k-points): 3.8 min on 32 vCPUs (AMD EPYC).", "Our DFT code, r²SCAN single point with band energies (20 atoms, 36 k-points, bands at 4 k-points): 11 s on 16 vCPUs (AMD EPYC).", "Our DFT code, r²SCAN DFPT Γ-point phonons, permittivity and Born charges with their ground state (20 atoms, 36 k-points, further k-points of its own for the field's response): 3.1 min on 16 vCPUs (Intel Xeon).", "pydefect, finite-size charge corrections, 14 runs: 2 to 4 s each on 4 vCPUs (AMD EPYC), summing to 37 s.", "Its runs, timed or not, include those on the perfect crystal, and any on an element, but not those behind its hull of competing phases."]}}